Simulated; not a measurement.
{"formula": "Mg6Sn2Ge", "space_group": "Immm", "property": "refractive index and optical absorption", "method": {"name": "r²SCAN by independent particles, moved to HSE06's gap, without excitons, local fields, phonons or spin–orbit coupling", "program": "dft", "known_error": "In our tests on 54 crystals with direct gaps over 1.2 eV, it missed the refractive index measured below the gap by 3% on average, while Abbe numbers were about a quarter too high, and absorption near the edge was often only half the measured."}, "notes": ["Coordinates of k are in the reciprocal axes of the conventional cell.", "The remaining notes are on the crystal's structure and ground state.", "With spin–orbit coupling a gap in r²SCAN is usually too narrow, so it needn't be nearer the real one than the gap without."], "caution": "Some of these results are doubtful; see the notes after them.", "structure": {"cell": {"a": 4.691, "b": 6.639, "c": 14.049}, "sites": [["Mg", "4g", 0, 0.2618, 0], ["Mg", "8l", 0, 0.2435, 0.3393], ["Sn", "4i", 0, 0, 0.1662], ["Ge", "2c", 0.5, 0.5, 0]], "relaxed_in": "r²SCAN", "starting_structure": "a calculated one from the Alexandria database"}, "values": {"refractive_index_at_long_wavelengths": 3.85, "electronic_permittivity": 14.9, "refractive_index_at_589_nm": 5.58, "refractive_index_at_589_nm_by_polarisation": {"along a": 5.49, "along b": 5.56, "along c": 5.68}, "birefringence_at_long_wavelengths": 0.023, "birefringence_at_589_nm": 0.196, "abbe_number": null, "onset_of_direct_absorption_at_1_per_μm_eV": 1.57, "onset_above_band_gap_eV": 1.19, "onset_of_direct_absorption_at_10_per_μm_eV": 2.1, "direct_absorption_at_589_nm_per_μm": 11, "efficiency_of_an_ideal_solar_cell_0.5_μm_thick_by_direct_absorption_percent": 4.1}, "ground_state": {"method": "r²SCAN", "program": "dft", "energy_above_hull_meV_per_atom": 9, "magnetic_order": "none"}, "notes_on_the_results": {"notes": ["Every transition is moved up by 0.05 eV, which makes the least direct gap 0.53 eV, as in HSE06. The band gap in HSE06 is 0.38 eV, and without phonons nothing is absorbed between the two.", "The transition across r²SCAN's least direct gap, at a point near k = (0, 0, 0.78), is forbidden or nearly so: its Kane energy 2|p|²/m is under 0.01 eV. The first transition at that point whose mean Kane energy is 1 eV or more lies 2.10 eV higher.", "Direct absorption that is under 1 per μm, but can still matter in a thick piece, begins at the least direct gap of 0.53 eV.", "Some polarisation reaches 1 per μm at 1.51 eV, and at 1.64 eV all of them do, a spread of 0.13 eV. By axis, it is first reached at 1.64 eV along a, 1.51 eV along b and 1.59 eV along c.", "Up to 8 eV, the mean ε₂, smoothed, has a peak of 63 at 2.9 eV.", "Light of 589 nm lies above the direct gap, so the index there is the real part of a complex one, which we haven't tested and which can change fast with the wavelength. The mean index rises by 1.5919 from 656 to 486 nm, for an Abbe number of 2.9, which doesn't count, since the crystal absorbs at or near those wavelengths.", "Sunlight (AM1.5G) offers 67.1 mA/cm² above the band gap of 0.38 eV, of which a film 500 nm thick on a mirror, with no reflection at its front, absorbs 35.1 by direct transitions. With only the radiative loss of a perfect absorber with that gap, a film's efficiency would be 4.1%.", "Spin–orbit coupling, which is left out, narrows the band gap by 0.13 eV, but hardly changes the least direct one. A solar cell's efficiency could be far from this one.", "The onsets share the error of HSE06's gap. In our tests on 27 semiconductors to which it gave under 1 eV, HSE06 missed the measured gap by 0.2 eV on average.", "The remaining notes are on the crystal's structure and ground state.", "In r²SCAN, a gap as narrow as this crystal's is often half the real one, or less."]}, "run_times": {"this_property": ["HSE06 single point with band energies (9 atoms, 72 k-points, bands at 2 k-points): 23 s on 16 vCPUs (AMD EPYC).", "r²SCAN single point with independent-particle optics, 2 runs (9 atoms, 144 k-points): 14 s (1 k-point for the optics, 12 empty bands) and 4.3 min (41 empty bands) on 4 vCPUs (AMD EPYC).", "Together these used 24 vCPU-minutes."]}}